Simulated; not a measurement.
{"formula": "GaSe", "space_group": "P-6m2", "property": "band gap", "method": {"name": "HSE06, without phonons or spin–orbit coupling, but for the values that name the coupling", "program": "dft", "known_error": "In our tests on 150 semiconductors to which it gave 1 to 4 eV, HSE06 missed the measured gap by 0.3 eV on average, and was up to about 1 eV too narrow in ionic ones."}, "structure": {"cell": {"a": 3.755, "c": 16.064}, "sites": [["Ga", "2g", 0, 0, 0.0757], ["Ga", "2h", "1/3", "2/3", 0.4243], ["Se", "2g", 0, 0, 0.3523], ["Se", "2i", "2/3", "1/3", 0.1477]], "relaxed_in": "r²SCAN+rVV10", "starting_structure": "a measured one from the Crystallography Open Database"}, "values": {"band_gap_eV": 1.85, "gap_type": "direct", "valence_top_at": "Γ", "conduction_bottom_at": "Γ", "least_direct_gap_eV": 1.85, "band_gap_with_spin_orbit_eV": 1.83}, "measured": ["The measured least direct gap is 2.13 eV, at 10 K (quoted by Fernelius, Wright Laboratory report WL-TR-94-4013, 1994).", "A measured gap includes the effects of vibrations and of spin–orbit coupling, which usually narrow it, and an optical one is lower again by the exciton's binding. Where the gap is indirect, a value that isn't said to be direct or indirect may be the lowest direct gap.", "Measured: band gap 2.01 eV (hexagonal layered, 300 K, photoluminescence).", "Measured: band gap 2.0 eV (300 K).", "Measured: smallest direct gap 2.02 eV (2H epsilon layered hexagonal, 300 K, optical absorption).", "Measured: smallest direct gap 2.13 eV (ε, single crystal, 4.2 K, magneto-optical absorption)."], "ground_state": {"method": "r²SCAN+rVV10", "program": "dft", "energy_above_hull_meV_per_atom": 0, "band_gap_eV": 1.43, "magnetic_order": "none"}, "notes_on_the_results": {"notes": ["The gap with spin–orbit coupling is HSE06's, less the 0.02 eV that the coupling takes from the gap in r²SCAN on this structure."]}, "run_times": {"this_property": ["HSE06 single point with band energies (8 atoms, 98 k-points, bands at 3 k-points): 56 s on 16 vCPUs (AMD EPYC).", "r²SCAN single point, 2 runs (8 atoms): 8 s (72 k-points) and 14 s (300 k-points) on 4 vCPUs (Intel Xeon).", "r²SCAN single point with band energies, 2 runs (8 atoms, 72 k-points): 7 s (bands at 3 k-points) and 26 s (bands at 56 k-points) on 4 vCPUs (Intel Xeon).", "r²SCAN+SOC single point with band energies (8 atoms, 72 k-points, with a search for the band edges): 83 s on 16 vCPUs (AMD EPYC).", "Together these used 41 vCPU-minutes.", "Of these, the runs added for a study of the band edges with spin–orbit coupling used 26 vCPU-minutes."]}}